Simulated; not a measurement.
{"formula": "NaOsO3", "space_group": "Pnma", "property": "relaxed structure and ground state", "method": {"name": "optB88-vdW", "program": "VASP 6.6.1", "in_general": "The crystal is relaxed with density functional theory in VASP, a plane-wave PAW code, using optB88-vdW, a nonlocal van der Waals functional, with spin. DFT starts from a learned potential's guess (PET-MAD or PET-OMat) where that lies near the starting structure, and from the starting structure too where the guess goes far. A few collinear magnetic orders are tried wherever a moment survives, and the relaxation keeps the starting symmetry unless such an order lowers it. All this is at 0 K, for perfectly ordered crystals, without zero-point energy, spin–orbit coupling or a Hubbard U. VASP gives the energies, forces and stresses, and our own optimiser moves the atoms and the cell, with the stress corrected for the finite cutoff.", "caveats": ["The ground state's runs didn't search the filling of the open d or f shell, so a state of lower energy, perhaps with a gap, may have been missed."]}, "structure": {"cell": {"a": 5.406, "b": 7.593, "c": 5.339}, "sites": [["Na", "4c", 0.0411, 0.25, 0.4892], ["Os", "4a", 0, 0, 0], ["O", "4c", 0.4875, 0.25, 0.5889], ["O", "8d", 0.2076, 0.5449, 0.7059]], "relaxed_in": "optB88-vdW", "starting_structure": "a calculated one from the Materials Project", "before_relaxation": {"space_group": "Pnma", "cell": {"a": 5.4, "b": 7.564, "c": 5.301}, "sites": [["Na", "4c", 0.0426, 0.25, 0.4888], ["Os", "4a", 0, 0, 0], ["O", "4c", 0.4769, 0.25, 0.5874], ["O", "8d", 0.2069, 0.5451, 0.7044]]}}, "values": {"volume_Å3_per_atom": 10.96, "density_g_per_cm3": 7.92, "formation_energy_eV_per_atom": -1.495, "band_gap_eV": 0.08, "least_direct_gap_eV": 0.22, "magnetic_order": "antiferromagnetic", "net_spin_moment_μB_per_formula_unit": 0.0, "largest_atomic_spin_moment_μB": 0.74}, "notes_on_the_results": {"notes": ["Relaxed NaOsO₃: space group Pnma, 20 atoms in the primitive cell, 10.96 Å³ per atom, 7.92 g/cm³", "Neighbours: Na has 8 O at 2.27 to 2.68 Å [2 more O at 3.04 to 3.10 Å]. Os has 6 O at 1.96 Å [OsO₆ octahedron]. O1 has 2 Os at 1.96 Å (152° apart) and 2 Na at 2.27 and 2.47 Å. O2 has 2 Os at 1.96 Å (152° apart) and 3 Na (1 at 2.31, 1 at 2.56 and 1 at 2.68 Å). The shortest Na–Os distance is 3.12 Å, Na–Na 3.72 Å and Os–Os 3.80 Å.", "Formation energy: −1.495 eV per atom, from bcc Na (space group Im-3m), hcp Os (space group P6_3/mmc) and O₂ molecules.", "Magnetism: antiferromagnetic, with no net moment. Spins are opposed in all of the Os–Os pairs at 3.80 Å and in none at 5.34 Å. The spins form alternating (110) layers, 2.2 Å apart. The pairs that O bridges at over 140° are Os–O–Os at 3.80 Å (152°), all opposed. The moments within atomic spheres, whose radii are about 0.4 of each atom's shortest bond and so grow with it, are Os ±0.74 μB.", "This is the lowest state found from 21 collinear starts. On the structure relaxed from parallel spins, rougher runs with fewer k-points give the states these energies in meV per Os, by the share of Os–Os pairs that are opposed: this order (all at 3.79 Å, none at 5.33 Å and none at 5.40 Å), −51; 5/6 at 3.79 Å, none at 5.33 Å and none at 5.40 Å (0.5 μB on Os), −8.1; 2/3 at 3.79 Å, none at 5.33 Å and none at 5.40 Å (0.4 μB on Os), −5.8; 2/3 at 3.79 Å, all at 5.33 Å and all at 5.40 Å (0.4 μB on Os), −5.6; no moments, 0. With each relaxed and with the full k-points, this state lies 52 meV per Os below the state without moments. The list leaves out further states, from −2.3 up.", "Band gap (optB88-vdW): 0.08 eV, indirect, from a point near k = (0.01, 0.29, 0.25) to a point near k = (0, 0.46, 0.03). The least direct gap is 0.22 eV, at a point near k = (0.26, 0.03, 0.26). Here k is in the reciprocal axes of the conventional cell."]}, "run_times": {"this_calculation": ["VASP, optB88-vdW single point, 28 runs: from 44 s (20 atoms, 24 k-points, spin-polarised, light settings) to 8.0 min (40 atoms, 36 k-points, spin-polarised, light settings) on 32 vCPUs, summing to 2.1 h.", "The learned potential PET-OMat, finite-difference Hessian to precondition DFT's relaxation, 8 runs (20 atoms): 7 to 11 s each on 4 vCPUs (AMD EPYC), summing to 77 s.", "VASP, optB88-vdW relaxation, 8 runs (20 atoms): from 4.2 min (54 k-points, spin-polarised, 4 steps) to 11 min (96 k-points, spin-polarised, 5 steps) on 32 vCPUs, summing to 52 min.", "VASP, optB88-vdW single point with band energies (20 atoms, 216 k-points, bands at 420 k-points, spin-polarised): 12 min on 32 vCPUs (AMD EPYC).", "Together these used 100 vCPU-hours."]}}